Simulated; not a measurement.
{"formula": "LaAgMgFeO6", "space_group": "Pc", "property": "altermagnetism and spin splitting", "method": {"name": "r²SCAN+U (U = 2.5 eV on Fe)", "program": "dft", "known_error": "Its classing of a given order agreed with a second analysis for all 137 antiferromagnets in our tests, so it is as sure as the calculated order and structure."}, "notes": ["In the calculated order, spins are opposed in all of the Fe–Fe pairs at 5.18 Å and in none at 5.46 Å. The real crystal's pattern can be another.", "The remaining notes are on the crystal's structure and ground state.", "In our tests on oxides, the gap in r²SCAN with a U missed measured ones by 0.5 eV on average, and was about as often too wide as too narrow.", "r²SCAN+U can choose the wrong magnetic order, or give one to a crystal that really has none."], "values": {"is_altermagnet": false, "largest_spin_moment_within_a_sphere_μB": 3.25, "best_other_order_less_best_altermagnet_meV_per_magnetic_atom": -13}, "structure": {"cell": {"a": 5.18, "b": 5.461, "c": 9.86, "beta": 120.49}, "sites": [["Ag", "2a", 0, 0.2448, 0], ["La", "2a", 0.2398, 0.1907, 0.7511], ["Mg", "2a", 0.8108, 0.3163, 0.2603], ["Fe", "2a", 0.5161, 0.2637, 0.5011], ["O", "2a", 0.1446, 0.0615, 0.439], ["O", "2a", 0.1967, 0.476, 0.9176], ["O", "2a", 0.4775, 0.2251, 0.3087], ["O", "2a", 0.6146, 0.3138, 0.7036], ["O", "2a", 0.7799, 0.0481, 0.0858], ["O", "2a", 0.8571, 0.4831, 0.5758]], "relaxed_in": "r²SCAN+U (U = 2.5 eV on Fe)", "starting_structure": "a calculated one from the Materials Project"}, "ground_state": {"method": "r²SCAN+U", "program": "dft", "energy_above_hull_meV_per_atom": 138, "magnetic_order": "antiferromagnetic"}, "notes_on_the_results": {"notes": ["It isn't an altermagnet, since a translation takes one spin's atoms to the other's, which makes the two spins' bands the same at every k-point. Of the orders that were searched, the best altermagnet lies 13 meV per Fe higher. That compares the best order of each sort on the structure and k-points of the search's rougher runs, and so leaves out what each gains by relaxing."]}}